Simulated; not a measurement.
{"formula": "La2Pd4GeSb3", "space_group": "P-4m2", "property": "electric field gradients and quadrupole couplings", "method": {"name": "r²SCAN", "program": "our DFT code", "known_error": "In our tests on 74 crystals, 83 quadrupole couplings of various elements lay typically 10% from the measured ones, and within 25% four times in five, though small ones can be far off."}, "notes": ["The gradients are for atoms at rest. Vzz is the tensor's principal value of largest size. A coupling is the size of eQVzz/h, for the isotope's tabulated quadrupole moment Q (Stone, IAEA, INDC(NDS)-0833, 2021). A site's number counts its element's sites in the structure's order.", "Spin–orbit coupling is left out, which can move the gradients at and beside Sb. In our tests it moved some heavy elements' by next to nothing, and Bi's in Bi₂Se₃ by over half."], "caution": "Some of these results are doubtful; see the notes after them.", "values": {"sites": {"La": {"Vzz_1e21_V_per_m2": 1.47, "asymmetry": 0.7, "isotope": "139La", "quadrupole_coupling_size_MHz": 7.35, "highest_NQR_line_MHz": 1.49}, "Pd1": {"Vzz_1e21_V_per_m2": -1.03, "asymmetry": 0.0, "isotope": "105Pd", "quadrupole_coupling_size_MHz": 16.4, "highest_NQR_line_MHz": 4.93}, "Pd2": {"Vzz_1e21_V_per_m2": -1.16, "asymmetry": 0.0, "isotope": "105Pd", "quadrupole_coupling_size_MHz": 18.5, "highest_NQR_line_MHz": 5.54}, "Pd3": {"Vzz_1e21_V_per_m2": 1.18, "asymmetry": 0.41, "isotope": "105Pd", "quadrupole_coupling_size_MHz": 18.8, "highest_NQR_line_MHz": 5.47}, "Ge": {"Vzz_1e21_V_per_m2": -10.4, "asymmetry": 0.0, "isotope": "73Ge", "quadrupole_coupling_size_MHz": 49.1, "highest_NQR_line_MHz": 8.19}, "Sb1": {"Vzz_1e21_V_per_m2": -14.4, "asymmetry": 0.0, "Vzz_axis": "along c", "isotope": "121Sb", "quadrupole_coupling_size_MHz": 189, "highest_NQR_line_MHz": 56.7}, "Sb2": {"Vzz_1e21_V_per_m2": 3.66, "asymmetry": 0.3, "Vzz_axis": "along c (towards a neighbouring Pd)", "isotope": "121Sb", "quadrupole_coupling_size_MHz": 48.1, "highest_NQR_line_MHz": 14.2}}}, "structure": {"cell": {"a": 4.577, "c": 10.533}, "sites": [["La", "2g", 0, 0.5, 0.251], ["Pd", "1a", 0, 0, 0], ["Pd", "1b", 0.5, 0.5, 0], ["Pd", "2g", 0, 0.5, 0.6188], ["Ge", "1c", 0.5, 0.5, 0.5], ["Sb", "1d", 0, 0, 0.5], ["Sb", "2g", 0, 0.5, 0.8669]], "relaxed_in": "r²SCAN", "starting_structure": "a calculated one from the Alexandria database"}, "ground_state": {"method": "r²SCAN", "program": "our DFT code", "energy_above_hull_meV_per_atom": 6, "magnetic_order": "none"}, "notes_on_the_results": {"notes": ["By Löwdin's projections, Sb1's p orbital along the axis of Vzz holds 1.26 electrons, and the two across it 1.08 each on average; Sb2's p orbital along the axis of Vzz holds 1.17 electrons, and the two across it 1.22 each on average. These counts move charge from anions to cations, so they compare only between sites with like neighbours, and to about 0.03 electron. In our tests an imbalance of under 0.2 electron followed the gradient poorly.", "The gradient at Pd1, Pd2 and Pd3 is what is left of large parts that cancel. In our repeats of gradients over 0.3 × 10²¹ V/m² that passed our other checks, our DFT code's and VASP's sizes differed by over a quarter at 3 of 36 sites of Pd and 12 of 55 of Pt.", "At La, Pd1, Pd2, Pd3 and Ge, a coarser mesh of k-points may change the gradient by up to a quarter, or by 0.04 × 10²¹ V/m² where it is small."]}, "run_times": {"this_property": ["Our DFT code, r²SCAN single point with electric field gradients (10 atoms, 1,800 k-points): 28 s on 16 vCPUs (AMD EPYC).", "Our DFT code, r²SCAN single point with electric field gradients (10 atoms, 800 k-points): 59 s on 4 vCPUs (AMD EPYC).", "Our DFT code, r²SCAN single point (10 atoms, 384 k-points): 47 s on 4 vCPUs (AMD EPYC).", "Together these used 15 vCPU-minutes."]}}